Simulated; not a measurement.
{"formula": "Ni6OF11", "space_group": "Cm", "property": "Bader charges", "method": {"name": "r²SCAN+U (U = 2.4 eV on Ni), with Bader's analysis of the density", "program": "our DFT code", "known_error": "In our tests on over 100 crystals, our DFT code's and VASP's mean charges of an element differed by 0.01 e in the median, and by about 0.3 e at most, in perchlorates, where our DFT code's match a calculation with all the electrons."}, "notes": ["A Bader charge is not an oxidation state: in a salt it's usually smaller, and in an alloy it also counts how the atoms share the space.", "Our own script averages the atoms' charges, and gives any maximum of the density on a bond between two like atoms of a non-metal or metalloid to those atoms.", "The remaining notes are on the crystal's structure and ground state.", "In our tests on five chlorides and bromides, the gap in r²SCAN with a U was up to 1.5 eV too narrow. We have tested no fluoride, whose gap may be several eV too narrow.", "r²SCAN+U can choose the wrong magnetic order, or give one to a crystal that really has none."], "values": {"mean_charges_e": {"Ni": 1.51, "O": -0.78, "F": -0.75}, "mean_basin_volumes_Å3": {"Ni": 8.7, "O": 12.5, "F": 12.3}}, "structure": {"cell": {"a": 8.975, "b": 6.62, "c": 7.227, "beta": 111.82}, "sites": [["Ni", "2a", 0, 0, 0], ["Ni", "2a", 0.0019, 0, 0.4866], ["Ni", "2a", 0.3234, 0, 0.3275], ["Ni", "2a", 0.3318, 0, 0.8248], ["Ni", "2a", 0.6631, 0, 0.1583], ["Ni", "2a", 0.6675, 0, 0.6576], ["O", "2a", 0.0978, 0, 0.2887], ["F", "2a", 0.2317, 0, 0.0268], ["F", "2a", 0.4349, 0, 0.6249], ["F", "2a", 0.5578, 0, 0.3582], ["F", "2a", 0.7655, 0, 0.9564], ["F", "2a", 0.9021, 0, 0.6958], ["F", "4b", 0.1662, 0.1979, 0.6577], ["F", "4b", 0.3288, 0.3038, 0.3269], ["F", "4b", 0.4981, 0.1974, 0.9911]], "relaxed_in": "r²SCAN+U (U = 2.4 eV on Ni)", "starting_structure": "a calculated one from the Materials Project"}, "ground_state": {"method": "r²SCAN+U", "program": "our DFT code", "energy_above_hull_meV_per_atom": 34, "magnetic_order": "antiferromagnetic"}, "run_times": {"this_property": ["Our DFT code, r²SCAN+U single point with Bader charges (36 atoms, 98 k-points, spin-polarised): 3.0 min on 16 vCPUs (AMD EPYC)."]}}